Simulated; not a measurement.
{"formula": "Zr2RuAl3", "space_group": "P6_3/mmc", "property": "relaxed structure and formation energy", "method": {"name": "r²SCAN", "program": "dft", "known_error": "On alloys and other crystals with few anions or none in our tests, it missed measured formation enthalpies by 0.05 eV per atom and volumes by 1.5% on average. Its competing phases and elements may have used one too. Put on one zero, their energies agreed within 0.13 meV per atom in nine of ten, but about one magnetic run in fifty ended in another state."}, "notes": ["A learned potential took the relaxation's first steps, and DFT finished it. No distortion of lower symmetry was looked for, except any that an order of spins or orbitals brings, so the crystal may be unstable against one.", "The hull is built from a list of measured and predicted phases of these elements, in the same method. Most of those were relaxed by a learned potential and then loosely by DFT, which in a few left the potential's cell as it was.", "In our tests the cohesive energies of 22 transition metals missed by 0.4 eV per atom on average, and a compound carries its elements' errors in proportion.", "The states at the Fermi level are averaged over about 0.1 eV.", "The formation energy is relative to ω-Zr (lower in r²SCAN than its usual form), hcp Ru and fcc Al.", "Our list of phases has no other structure of this formula, so none was compared."], "caution": "Some of these results are doubtful; see the notes after them.", "values": {"formation_energy_eV_per_atom": -0.686, "energy_above_hull_meV_per_atom": 3, "cohesive_energy_eV_per_atom": 5.43, "band_gap_eV": 0.0, "states_at_fermi_level_per_eV_per_atom": 0.58, "unenhanced_sommerfeld_coefficient_mJ_per_K2_per_mol_of_atoms": 1.36, "density_g_per_cm3": 5.9, "volume_Å3_per_atom": 17.1, "magnetic_order": "ferromagnetic", "kind_of_order_is_decided_in_this_method": true, "net_moment_μB_per_formula_unit": 0.51, "dimensions_of_bonding": 3, "is_polar": false, "nearest_neighbours_Å": {"Ru–Al": 2.61, "Zr–Al": 3.02}, "neighbours": {"Zr": "9 Al (3 at 3.02 and 6 at 3.11 Å), 3 Ru at 3.09 Å and 4 Zr (3 at 3.20 and 1 at 3.28 Å)", "Ru": "6 Al at 2.61 Å and 6 Zr at 3.09 Å [icosahedron]", "Al": "2 Ru at 2.61 Å, 4 Al (2 at 2.63 and 2 at 2.66 Å) and 6 Zr (2 at 3.02 and 4 at 3.11 Å) [icosahedron]"}, "lowest_mixture_of_other_formulas": [{"formula": "Zr6Ru5Al7", "space_group": "P6_3/mcm", "share_of_atoms": 0.6, "formation_energy_eV_per_atom": -0.745, "structure_is_by_analogy": true}, {"formula": "ZrAl2", "space_group": "P6_3/mmc", "share_of_atoms": 0.4, "formation_energy_eV_per_atom": -0.607, "structure_is_from": "the Materials Project"}], "energy_above_that_mixture_meV_per_atom": 3}, "structure": {"cell": {"a": 5.289, "c": 8.471}, "sites": [["Zr", "4f", "1/3", "2/3", 0.0565], ["Ru", "2a", 0, 0, 0], ["Al", "6h", 0.8341, 0.6682, 0.25]], "relaxed_in": "r²SCAN", "before_relaxation": {"source": "a calculated one, made by putting other elements into a structure from the Materials Project or the Crystallography Open Database and relaxing it with the learned potential PET-OMat", "space_group": "P6_3/mmc", "cell": {"a": 5.311, "c": 8.472}, "sites": [["Zr", "4f", "1/3", "2/3", 0.0587], ["Ru", "2a", 0, 0, 0], ["Al", "6h", 0.8338, 0.6676, 0.25]]}}, "notes_on_the_results": {"notes": ["The relaxed crystal is itself among the listed phases, one from OQMD.", "DFT often gives a metal weak moments that the real one lacks, so this one's may not be real."]}, "run_times": {"relaxation_and_ground_state": ["The learned potential PET-MAD, first guess at the structure, which DFT may not use (12 atoms): 10 s on 4 vCPUs (AMD EPYC).", "r²SCAN single point, 6 runs (12 atoms): from 9 s (320 k-points, light settings) to 34 s (320 k-points, spin-polarised, light settings) on 4 vCPUs (AMD EPYC), summing to 2.0 min.", "r²SCAN single point, 4 runs (spin-polarised): from 11 s (12 atoms, 320 k-points, light settings) to 35 s (24 atoms, 160 k-points, light settings) on 16 vCPUs (AMD EPYC), summing to 93 s.", "r²SCAN relaxation (12 atoms, 245 k-points, spin-polarised, 5 steps): 17 s on 16 vCPUs (AMD EPYC).", "r²SCAN single point with band energies (12 atoms, 600 k-points, bands at 112 k-points, spin-polarised): 20 s on 16 vCPUs (AMD EPYC).", "Together these used 43 vCPU-minutes."]}}